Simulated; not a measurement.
{"property": "XPS core-level shifts at a defect", "host": "α-Al₂O₃", "formula": "Al2O3", "space_group": "R-3c", "defect": "N on a site of O", "symbol": "N_O(-1)", "charge": -1, "series": ["Core-level shifts of the host's atoms around a guest on a site of O in α-Al₂O₃"], "method": "Every value is calculated by DFT, and not measured, in the plane-wave PAW program VASP 6.6.1. The cell has 190 sites, on a lattice from r²SCAN in our DFT code, with one mean-value k-point, a cutoff of 410 eV and the PAW files Al_GW, N and O. The start is the lowest state of this charge in an earlier search of many sites, shapes and spins, in r²SCAN and HSE06. Its relaxation is in the meta-GGA r²SCAN, as a closed shell. That state's bonds, charges and core levels are used to choose at most three atoms, within 5.5 Å of the defect. On that structure, r²SCAN, the screened hybrid HSE06 and the GGA PBEsol give each one's binding energy as the difference of two total energies (ΔSCF), without and with a whole core hole. Its electron leaves the cell, the valence electrons relax, and the atoms and the other core electrons are held. The hole has no spin, and there is no spin–orbit coupling. Such an energy holds a constant of the PAW file, so only its shift is given, from a reference in the same supercell. Our own code aligns each cell with the perfect one by its far atoms' core levels, and takes out the potential of a charged defect's images, as Kumagai and Oba's point charges (Phys. Rev. B 89, 195205) in the crystal's calculated static permittivity. Bader charges are from critic2, with the smooth valence density summed in the whole density's basins, so they can differ from all-electron ones. The warm-ups start from neutral atoms' density, which in a charged cell draws a harmless warning from VASP's mixer (BRMIX).", "definitions": "A positive shift is to a higher binding energy. It's that between two peaks of one sample, with one Fermi level, in the limit of few defects. A defect that moves the Fermi level also moves all the peaks together, which isn't counted. A charged defect's own potential is counted, with no screening by free carriers or by a nearby defect of the other sign. The initial-state part is from the Kohn–Sham core level in the ground state, and the screening part is the rest, which is negative where the electrons screen the hole better than at the reference. The final state is the one that an SCF with a closed shell reached, and there are no satellites, widths or intensities. Few atoms lie beside a dilute defect, so a shift doesn't show that its peak could be seen. A small v is a vacancy.", "lab_check": "This method missed its lab check, whose mark was a mean miss of 25%. On 36 shifts of a host's atom with one or two known bonds changed, r²SCAN's mean miss was 0.63 eV, or 56% of the measured shifts' mean size (59% in HSE06 and 52% in PBEsol). Of the 34 that were measured at 0.3 eV or more, it gave 33 the right sign and 1 almost no shift, but it gave the smaller shift of Si–H in silicon the wrong sign. All are lines of O, C, Si, Ge or As, so no metal's line was checked, and none was measured at a lone defect in a bulk crystal. They are of the same bond at a surface, at an interface or in a film, where its strain, screening and charge differ. Our shift was too large in 13 of the 14 where our defect was charged (mostly O–H), and too small in 15 of the 22 where it was neutral. On 6 shifts between two forms of a guest, mostly in heavily doped or implanted samples, r²SCAN's mean miss was 2.55 eV (89%), with every sign right. Most of that miss is from two shifts in SiO₂ between forms of opposite charge, which it made about 2.5 times too large.", "known_error": "In our tests in r²SCAN, a cell about twice as large moved 35 shifts at 16 charged defects by a mean 0.02 eV (1.5% of their mean size) and at most 0.08, and 12 shifts at 6 neutral ones by a mean 0.04 eV (6%) and at most 0.15, at a deep defect in silicon. A cutoff of 600 eV with harder PAW files for the light elements moved 20 shifts by a mean 0.01 eV (0.7%). Like atoms' core levels in the perfect cells differ by up to 0.04 eV, and mostly by under 0.01, so a shift of under 0.1 eV means little. Searching 61 defects again, with three times the random moves, found a lower state at 7 of their 183 stable charges (4%).", "notes": ["N's own line isn't given, as this defect is the reference for N's other forms in this crystal.", "In our tests on a few gas molecules, the frozen core of this PAW file for Al put two Al 2p shifts a mean 0.15 eV (12%) off all-electron ΔSCF's in PySCF."], "lines": [{"line": "Al 2p", "atom": "Al2", "which": "the Al whose bonds the defect changes most, or one of several such, which is on or near a site of its own, 1.8 Å from the nearest part of the defect", "neighbours_in_r²SCAN": "1 N at 1.82 Å and 5 O at 1.88 to 2.03 Å", "Bader_charge_in_r²SCAN_e": 2.49, "against": "the line of Al in the perfect crystal", "shift_eV": {"r²SCAN": -1.18, "HSE06": -1.17, "PBEsol": -1.12}, "agreement_between_methods": "The three methods agree on the sign. They span 0.06 eV, or 5% of their mean size.", "parts_in_r²SCAN_eV": {"initial_state": -1.08, "screening": -0.1}, "alignment_and_images_included_in_r²SCAN_eV": -0.34, "reference_sites_in_r²SCAN": [{"neighbours": "6 O at 1.86 to 1.97 Å", "Bader_charge_e": 2.51}]}, {"line": "O 1s", "atom": "O7", "which": "of the O at and around the defect, the one with the largest initial-state shift, which is on or near a site of its own, 2.6 Å from the nearest part of the defect", "neighbours_in_r²SCAN": "4 Al at 1.81 to 2.01 Å", "Bader_charge_in_r²SCAN_e": -1.68, "against": "the line of O in the perfect crystal", "shift_eV": {"r²SCAN": -0.76, "HSE06": -0.76, "PBEsol": -0.73}, "agreement_between_methods": "The three methods agree on the sign. They span 0.03 eV, or 4% of their mean size.", "parts_in_r²SCAN_eV": {"initial_state": -0.73, "screening": -0.03}, "alignment_and_images_included_in_r²SCAN_eV": -0.33, "reference_sites_in_r²SCAN": [{"neighbours": "4 Al at 1.86 to 1.97 Å", "Bader_charge_e": -1.67}]}], "structure_in_r²SCAN": {"shape": "One N lies on a 4-fold site of O, with 4 Al at 1.82 to 1.89 Å.", "largest_force_eV_per_Å": 0.02, "triplet_above_the_closed_shell_at_this_structure_and_k_point_eV": 6.44, "nearest_and_most_shifted_atoms": {"columns": "atom, x, y and z (Å from the defect's middle), Bader charge (e), and initial-state shift (eV; Al 2p and O 1s) from its own site in the perfect crystal, or for one of the defect's own atoms from its reference", "rows": ["N1 0.000 0.000 0.000 -2.32 –", "Al2 0.700 1.475 0.796 +2.49 -1.08", "Al3 -1.627 0.131 -0.796 +2.49 -1.08", "Al4 0.699 -1.190 1.292 +2.50 -1.02", "Al5 0.681 -1.200 -1.292 +2.50 -1.02", "O6 -0.017 -2.564 0.007 -1.68 -0.72", "O7 2.229 -1.268 -0.006 -1.68 -0.73", "O8 -0.953 -1.146 -2.210 -1.68 -0.65", "O9 1.469 0.252 2.210 -1.68 -0.65", "O10 1.667 0.132 -2.197 -1.68 -0.50", "O11 -0.948 -1.377 2.197 -1.68 -0.50", "O12 -0.950 1.416 -2.198 -1.68 -0.52", "O13 -0.751 1.530 2.199 -1.68 -0.52", "O14 -2.613 -1.258 -0.001 -1.68 -0.44", "O15 2.396 1.635 0.001 -1.68 -0.44", "O16 -2.412 1.641 -0.003 -1.68 -0.44"]}, "primitive_cell_Å": ["-4.7596 0.0000 0.0000", "2.3798 -4.1219 0.0000", "-2.3798 1.3740 4.3321"], "supercell_matrix": [[-2, -3, -1], [0, 2, -1], [3, 0, -1]], "nearest_image_Å": 12.7}, "run_times": ["r²SCAN relaxation in VASP, with core levels and a triplet's single point (190 atoms): 639 s on 16 vCPUs (AMD EPYC).", "r²SCAN relaxation of the perfect cell in VASP, with core levels and Bader charges (190 atoms): 284 s on 16 vCPUs (AMD EPYC).", "r²SCAN single point in VASP, and its Bader charges in critic2, 2 runs (190 atoms): 181 to 226 s each on 16 vCPUs (AMD EPYC).", "r²SCAN single points without a core hole and with each, in VASP, from a semilocal warm-up, 3 runs (190 atoms): 305 to 515 s each on 16 vCPUs (AMD EPYC, Intel Xeon).", "HSE06 single point without a core hole, in VASP, from a semilocal warm-up, 2 runs (190 atoms): 892 to 979 s each on 16 vCPUs (AMD EPYC, Intel Xeon).", "HSE06 single point with a core hole, in VASP, from a semilocal warm-up, 4 runs (190 atoms): 843 to 1,133 s each on 16 vCPUs (AMD EPYC, Intel Xeon).", "PBEsol single points without a core hole and with each, in VASP, from a semilocal warm-up, 3 runs (190 atoms): 177 to 325 s each on 16 vCPUs (AMD EPYC).", "PBEsol single point without a core hole, in VASP, from a semilocal warm-up (190 atoms): 63 s on 16 vCPUs (Intel Xeon)."]}